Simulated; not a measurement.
{"formula": "Tl2NiI6", "space_group": "C2/m", "property": "magnetic ordering temperature, exchange couplings and magnons", "method": {"name": "r²SCAN linear response, with a classical Monte Carlo", "program": "The DFT code and UppASD 6.0.2", "known_error": "For each of ten metals of 3d elements in our tests, it gave too high an ordering temperature, by a factor of up to two, and for SrFeO₃ by four."}, "notes": ["The spins are turned slightly, with all the electrons free to relax, and the energy is mapped on E = −Σ J e·e over pairs of unit vectors, so a positive J favours parallel spins.", "The response is on a k-mesh of 300 points, with 102 empty bands and a smearing of 0.1 eV.", "The response leaves out the U with which the crystal was relaxed.", "The Curie–Weiss temperature is much rougher than an ordering temperature, and can have the wrong sign where couplings compete.", "A coupling's neighbours are the number of such pairs that an atom of its first site has, on average.", "The values leave out spin–orbit coupling.", "The remaining notes are on the crystal's structure and ground state.", "r²SCAN+U+rVV10 can choose the wrong magnetic order, or give one to a crystal that really has none."], "caution": "Some of these results are doubtful; see the notes after them.", "structure": {"cell": {"a": 12.723, "b": 7.706, "c": 7.979, "beta": 127.08}, "sites": [["Tl", "4i", 0.2512, 0, 0.7416], ["Ni", "2a", 0, 0, 0], ["I", "4i", 0.259, 0, 0.3048], ["I", "8j", 0.0297, 0.2418, 0.7944]], "relaxed_in": "r²SCAN+U+rVV10 (U = 2.4 eV on Ni)", "starting_structure": "a calculated one from the Alexandria database"}, "values": {"curie_temperature_K": 77, "mean_field_temperature_K": 96, "curie_weiss_temperature_K": 96, "model_keeps_the_order": true, "magnon_bandwidth_meV": 196, "mean_spins_within_spheres_μB": {"Ni": 0.41}, "chief_couplings": [{"pair": "Ni–Ni", "distance_Å": 7.44, "neighbours": 4, "J_meV": 2.5}, {"pair": "Ni–Ni", "distance_Å": 7.6, "neighbours": 4, "J_meV": 2.58}, {"pair": "Ni–Ni", "distance_Å": 7.71, "neighbours": 2, "J_meV": 1.26}, {"pair": "Ni–Ni", "distance_Å": 7.98, "neighbours": 2, "J_meV": 0.27}, {"pair": "Ni–Ni", "distance_Å": 10.15, "neighbours": 2, "J_meV": 1.2}, {"pair": "Ni–Ni", "distance_Å": 11.09, "neighbours": 4, "J_meV": 0.27}]}, "ground_state": {"method": "r²SCAN+U+rVV10", "program": "dft", "energy_above_hull_meV_per_atom": 118, "magnetic_order": "ferrimagnetic"}, "notes_on_the_results": {"notes": ["An oxide or a halide without a gap is often a false metal, whose couplings can be far from the real crystal's.", "In this calculation it is a metal.", "All of one atom's couplings add up to: Ni +24.8 meV. The model fades them out between 7 and 14 Å, and each sum is of the faded ones, though the chief couplings are given whole.", "In the model this order is stable against every small turn, so no spiral, canting or other order lies lower.", "Moments this small change their size as they turn, which the model leaves out, so the temperatures may be wrong by a factor of two or more.", "The magnons are from linear spin-wave theory without anisotropy, and the stiffness D of ħω = Dq² is 4580 meV Å², the geometric mean of three principal values that run from 3500 to 6200. That is an exchange stiffness A of 0.62 pJ/m. The stiffness is for the crystal's own net moment, which is 0.26 times the sum of the model's spins. With the two so far apart, neither stiffness is given as a value. The higher magnons would be broadened by the electrons' spin flips. The model holds these small moments at a fixed size, so its magnons may be far off.", "The remaining notes are on the crystal's structure and ground state.", "The crystal comes out as a metal with its U, which suits insulators: a U favours moments, and an order of charges or orbitals that would open a gap can be missed.", "Spin–orbit coupling takes the ground state's density of states at the Fermi level from 0.49 to 0.59 per eV per atom."]}, "run_times": {"this_property": ["r²SCAN single point (9 atoms, 48 k-points, spin-polarised, light settings): 2.4 min on 4 vCPUs (Intel Xeon).", "r²SCAN single point with exchange couplings (9 atoms, 300 k-points, spin-polarised): 8.1 min on 16 vCPUs (Intel Xeon).", "UppASD, classical Heisenberg Monte Carlo temperature scan with the model's ground state and spin waves (1 spin and 21 couplings per cell, supercells of some thousands of spins): 17 s on 16 vCPUs (Intel Xeon).", "Together these used 2.4 vCPU-hours."]}}